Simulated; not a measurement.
{"title": "the first reaction of Br₂ near the Si–Si back bond of (*Si)₃SiCl, on Si(111), with one Cl on each top Si atom", "sort": "an etchant's first reaction at a bond", "process": "chemical etching, by neutral molecules or atoms in a vacuum, with no ions, light or solvent", "equation": "the surface + Br₂(g) → 2 Br (near the surface, with no covalent bond to it), with none of the surface's bonds parted", "notation": "A star marks an atom that is bound to the rest of the solid, a dot a dangling bond, and (g) one molecule or atom in the gas.", "surface": "Si(111), with one Cl on each top Si atom.", "molecules": ["Br₂, bromine"], "method": {"slab": "The slab was cut from the bulk crystal, with 3 bilayers and an H-capped back. The lowest bilayer and its H are held. For this record DFT relaxed all but the 27 held atoms of the slab's 72 (Si₅₄H₉Cl₉), in a periodic cell of 11.53 by 11.53 Å at 120° (1.15 nm²) that is 27.5 Å high.", "dft": "Plane-wave PAW DFT, with a cutoff of 510 eV (around which the plane waves fade out), a 2×2 mesh of k-points shifted from Γ by 0.5 and 0.5 of a step, Gaussian smearing of 0.01 eV and a dipole correction. Each gas is one molecule in a box, at the same cutoff. Structures were converged on r²SCAN+rVV10's own forces, to 0.03 eV/Å unless a doubt says otherwise, by our optimiser, in which a learned potential only chooses the next point. Each energy is then a single point with a search for lower electronic states, magnetic ones included. The values in HSE06-D3(BJ), rev-vdW-DF2 and RPBE are such single points on r²SCAN+rVV10's structures, and not those methods' own minima or saddles. RPBE has no dispersion term, so can put a state that dispersion binds, as it does a large adsorbed molecule, far too high.", "search": "Paths were searched with the potential PET-MAD (PET-MAD-S 1.6, learned from r²SCAN without spin), with D3(BJ) added. From 7 choices of reacting atoms it relaxed 119 poses with the bonds half made, tried to climb from 18 of them to saddles, and drove the bonds from 10 other starts, and found 5 paths, repeats included. The choices were of these sorts: end on; side on. 4 of the lowest paths were then tried in DFT. The record gives one that runs downhill from the gas if there is one, and otherwise the lowest, preferring those without side reactions. Each saddle has a negative curvature in DFT, and was followed down on both sides. A lower path, or another reaction altogether, may exist. Any barrier between the gas and the path's start wasn't searched for in DFT. Beside those counts, a second search from 35 new starts, with another learned potential, offered DFT two further paths. The path that is given came from it. Paths that begin after some other reaction were refused. That was so for 4 of the first search's tries, so another reaction may come first.", "clusters": "A value “on a cluster” is the slab's in HSE06-D3(BJ), plus the named method's less HSE06-D3(BJ)'s on H15Br2ClSi7, which is cut from each structure around the reacting atoms, with H on its 15 cut bonds. A gas is its own cluster. Those runs are the DFT code's, all-electron and scalar-relativistic, with the functionals in x2c-TZVPPall with added diffuse functions, and with no counterpoise correction. CCSD(T) is on restricted Hartree–Fock orbitals, with a frozen core and frozen natural orbitals, in x2c-TZVPPall, and MP2 adds the step to x2c-QZVPPall with diffuse functions, without extrapolating. Whatever the cluster leaves out, such as most of a molecule's binding by dispersion, stays the hybrid's.", "zero_point_terms": "They are harmonic, from the vibrations of 10 atoms at and around the reacting bonds, with all the others held.", "warnings": "The optimiser's points go through the program's interface for dynamics, which can warn of a trajectory's energy whenever the search jumps to an unrelated structure. A real change of electronic state at a given structure shows against its single point, and is then listed as a doubt."}, "known_errors": ["Where 17 saddles from the same search were set against experiments, mostly for small molecules on silicon and metals, r²SCAN+rVV10's energy from the gas was off by 0.38 eV on average (70% of their mean size), and too low in 16. Against seven measured activation energies of eliminations from silanes, halodisilanes and germanes in the gas, r²SCAN+rVV10 with zero-point terms was off by 0.18 eV on average (8%), and missed our mark on the changes between like reactions (0.28 eV off, or about 100% of their mean size). On those molecules ωB97M-V (7%) and CCSD(T) (5%) met our marks. The highest step of one atom's removal didn't predict the measured activation energies of eight whole etches of Si and SiO₂, and missed our mark. Three of those, all by halogens or their atoms, had a stage for which no path to a stable product was found, and the other five were off by 0.8 eV on average (about 80%).", "In a random 44 steps with a whole barrier, a harder search from another seed moved that by a mean 0.04 eV (3%), and lowered no highest saddle by over 0.05 eV, but in two it found only a barrier 0.3 or 0.5 eV (5 or 48%) higher. Of eight with a partial or stray path, it lowered one by 1.05 eV (75% of those barriers' mean). Of 11 with no barrier, it gave a saddle in one. ", "Energies are electronic ones, extrapolated to no smearing, with no zero-point, thermal or entropy terms and no spin–orbit coupling. They hold for this slab and coverage, and the slab's size wasn't varied for this case.", "Only this bond was searched, so the etchant may react more easily at another. "], "doubts": ["Some of these results are doubtful; see the notes after them."], "reacting_bonds": {"mechanism_searched": "A search for the cleavage of just this bond found no path from the whole etchant and surface. So this one asked only for one Br–Br bond's parting beside it, and the equation tells what followed.", "how_the_search_began": "side on", "bonds_to_break": ["Br73–Br74"], "pairs_that_the_search_drew_together": ["Si46–Br73", "Si43–Br74"], "bonds_free_to_break_or_stay": ["Si46–Si43"]}, "outcome": "One saddle was found on the path.", "values": [{"quantity": "barrier", "definition": "The energy of the saddle less that of the path's start.", "eV": null, "withheld_because": ["The single point of the saddle, whose energy is the one used, lies 0.63 eV below the run that made its structure, so the two are probably in different electronic states."]}, {"quantity": "saddle's energy from the gas", "definition": "The energy of the saddle less that of the reactants apart. It's negative where the saddle lies below the gas's level.", "eV": null, "withheld_because": ["The single point of the saddle, whose energy is the one used, lies 0.63 eV below the run that made its structure, so the two are probably in different electronic states."]}, {"quantity": "reverse barrier", "definition": "The energy of the saddle less that of the path's end.", "eV": null, "withheld_because": ["The single point of the saddle, whose energy is the one used, lies 0.63 eV below the run that made its structure, so the two are probably in different electronic states."]}, {"quantity": "largest rise", "definition": "Each method's own largest rise from one state to a later one, between the reactants and the products, among the states that it calculated. In r²SCAN+rVV10 it's from the path's start to the saddle.", "eV": null, "withheld_because": ["The single point of the saddle, whose energy is the one used, lies 0.63 eV below the run that made its structure, so the two are probably in different electronic states."]}, {"quantity": "adsorption energy", "definition": "The energy of the path's start less that of the reactants apart. It's negative where the gas binds, before it reacts. Only places near the reacting sites were searched.", "eV": {"r²SCAN+rVV10": -0.2, "CCSD(T) on a cluster": -0.24, "HSE06-D3(BJ)": -0.25, "rev-vdW-DF2": -0.18, "RPBE": 0.12, "ωB97M-V on a cluster": -0.23}, "agreement": "The slab's 3 methods with dispersion agree on the sign, and span 0.07 eV, or 35% of r²SCAN+rVV10's value. RPBE, without dispersion, has the opposite sign to r²SCAN+rVV10.", "zero_point_term_to_add_eV": {"r²SCAN+rVV10": 0.01}}, {"quantity": "reaction energy", "definition": "The energy of the path's end less that of the reactants apart. It's negative where the step releases energy. The product is the minimum in which this path ends, and may not be the lowest.", "eV": {"r²SCAN+rVV10": 1.91, "CCSD(T) on a cluster": null, "HSE06-D3(BJ)": 1.92, "rev-vdW-DF2": 1.93, "RPBE": 2.22, "ωB97M-V on a cluster": null}, "agreement": "The slab's 3 methods with dispersion agree on the sign, and span 0.02 eV, or 1% of r²SCAN+rVV10's value. RPBE, without dispersion, has the same sign as r²SCAN+rVV10.", "zero_point_term_to_add_eV": {"r²SCAN+rVV10": -0.01}}], "notes": ["No rate is given, since the barrier or the vibrations that were calculated don't support one.", "CCSD(T) on a cluster gave no energy for the saddle and the path's end. A closed shell or a doublet on the cluster can't stand for the slab's spin.", "ωB97M-V on a cluster gave no energy for the saddle and the path's end. A closed shell or a doublet on the cluster can't stand for the slab's spin."], "states": {"about": "All of these are r²SCAN+rVV10's, unless a key names another method. An atom's number is its place in the cell, and a bonded neighbour is any atom within about 1.3 times the sum of the covalent radii, which at a saddle can be a mere contact. Energies count from the surface before the step, with any arriving gas far away. An imaginary wavenumber is from DFT's curvature along a direction that the optimiser's model gave, so its size is a lower limit. Bader's charges are left out where their basins were doubtful, and on a slab with covalent bonds between like atoms, where their signs can mislead. Löwdin's are on another scale, and are too positive by the electrons that their orbitals miss, as their mean shows. Atoms' moments are Hirshfeld's. A slab's gap and edges are those of the whole thin slab at its k-points, surface states and underside included, so they aren't the material's own. Those points omit Γ, so they can overstate even the slab's gap, and serve only to compare states. Where a molecule has no bound empty level, its LUMO is a state of its box. The dipole is the whole cell's, and is positive where its positive end is on top.", "in_order": [{"state": "the surface before the step", "is": "a minimum", "lengths_Å": {"Si46–Si43": 2.35}, "bonded_neighbours_Å": {"Si43": "Si47 2.35, Si52 2.35, Si46 2.35, Si28 2.36", "Si46": "Cl64 2.06, Si45 2.35, Si37 2.35, Si43 2.35"}, "loewdin_charges_e": {"Si43": -0.03, "Si46": 0.4, "mean of all atoms": 0.05}, "gap_eV": {"r²SCAN+rVV10": 1.32, "HSE06-D3(BJ)": 1.75}, "band_edges_from_the_vacuum_eV": {"r²SCAN+rVV10": {"highest_filled": -6.04, "lowest_empty": -4.72}, "HSE06-D3(BJ)": {"highest_filled": -6.37, "lowest_empty": -4.61}}, "dipole_e_Å": -0.7}, {"state": "the arriving gas", "is": "a molecule of Br₂", "lengths_Å": {"Br73–Br74": 2.29}, "bonded_neighbours_Å": {"Br73": "Br74 2.29", "Br74": "Br73 2.29"}, "loewdin_charges_e": {"Br73": 0.03, "Br74": 0.03, "mean of all atoms": 0.03}, "homo_lumo_gap_eV": {"r²SCAN+rVV10": 2.65, "HSE06-D3(BJ)": 3.71}}, {"state": "the path's start", "is": "a minimum", "energy_eV": -0.2, "lengths_Å": {"Br73–Br74": 2.29, "Si46–Br73": 7.82, "Si43–Br74": 7.04, "Si46–Si43": 2.35}, "bonded_neighbours_Å": {"Si43": "Si52 2.35, Si47 2.35, Si46 2.35, Si28 2.36", "Si46": "Cl64 2.06, Si45 2.35, Si37 2.35, Si43 2.35", "Br73": "Br74 2.29", "Br74": "Br73 2.29"}, "loewdin_charges_e": {"Si43": -0.03, "Si46": 0.4, "Br73": 0.04, "Br74": 0.04, "mean of all atoms": 0.05}, "gap_eV": {"r²SCAN+rVV10": 1.32, "HSE06-D3(BJ)": 1.75}, "dipole_e_Å": -0.7}, {"state": "the saddle", "is": "a saddle", "lengths_Å": {"Br73–Br74": 5.66, "Si46–Br73": 6.69, "Si43–Br74": 6.62, "Si46–Si43": 2.35}, "imaginary_wavenumber_per_cm": 12, "bonded_neighbours_Å": {"Si43": "Si46 2.35, Si28 2.35, Si47 2.36, Si52 2.36", "Si46": "Cl64 2.05, Si43 2.35, Si45 2.36, Si37 2.36", "Br73": "none", "Br74": "none"}, "loewdin_charges_e": {"Si43": -0.03, "Si46": 0.4, "Br73": -0.1, "Br74": -0.11, "mean of all atoms": 0.04}, "moments_muB": {"cell": 2.0, "Br73": 0.85, "Br74": 0.85}, "gap_eV": {"r²SCAN+rVV10": 0.02, "HSE06-D3(BJ)": 0.26}, "dipole_e_Å": -1.15}, {"state": "the path's end", "is": "a minimum", "energy_eV": 1.91, "lengths_Å": {"Br73–Br74": 5.86, "Si46–Br73": 6.93, "Si43–Br74": 7.02, "Si46–Si43": 2.35}, "bonded_neighbours_Å": {"Si43": "Si46 2.35, Si47 2.35, Si52 2.35, Si28 2.35", "Si46": "Cl64 2.06, Si43 2.35, Si37 2.35, Si45 2.35", "Br73": "none", "Br74": "none"}, "loewdin_charges_e": {"Si43": -0.03, "Si46": 0.4, "Br73": -0.09, "Br74": -0.09, "mean of all atoms": 0.04}, "moments_muB": {"cell": 2.0, "Br73": 0.86, "Br74": 0.86}, "gap_eV": {"r²SCAN+rVV10": 0.06, "HSE06-D3(BJ)": 0.51}, "dipole_e_Å": -1.09}]}, "structures": {"about": "Positions in Å of the reacting groups and the atoms that hold them, with the vacuum along +z. The minima and saddles are r²SCAN+rVV10's. The slab is periodic in its plane, so two bonded atoms may be printed a cell apart.", "the path's start": "Si28 1.92 5.55 11.42; Si37 5.77 5.55 13.77; Si43 1.92 5.55 13.77; Si45 3.84 2.22 13.77; Si46 3.84 4.44 14.54; Si47 1.92 7.76 14.54; Si52 0.00 4.44 14.54; Cl64 3.84 4.44 16.60; Br73 -1.94 3.30 19.72; Br74 -1.86 5.59 19.72", "the saddle": "Si28 1.92 5.55 11.42; Si37 5.77 5.55 13.78; Si43 1.93 5.55 13.77; Si45 3.85 2.21 13.78; Si46 3.84 4.44 14.56; Si47 1.92 7.77 14.55; Si52 0.00 4.45 14.56; Cl64 3.85 4.44 16.61; Br73 -0.46 2.70 19.38; Br74 -0.05 8.35 19.43", "the path's end": "Si28 1.92 5.55 11.42; Si37 5.77 5.55 13.77; Si43 1.93 5.55 13.77; Si45 3.85 2.22 13.77; Si46 3.85 4.44 14.55; Si47 1.93 7.76 14.54; Si52 0.00 4.44 14.55; Cl64 3.86 4.44 16.60; Br73 -0.57 1.93 19.25; Br74 -0.11 9.42 19.25"}, "notes_on_the_results": {"doubts": ["A lower electronic state turned up at the path's end, and was relaxed there. The path itself was followed in a higher one.", "Another proposed path, which might be lower, came to nothing in DFT. The etchant had already reacted where the path began.", "The total spin changes between the path's start and the saddle. The crossing between the spin states wasn't calculated, and may lie higher or slow the step.", "At the saddle none of the step's own bonds is clearly forming or breaking: each is either well beyond a bond's length or little changed by the unstable mode, in which Br74 moves most. So it's either a very loose saddle or that of another motion on the way, such as a group's turning. Values that rest on it are this path's, and a better path may lie lower."]}, "run_times": ["search for the step's paths with the learned potential PET-MAD and D3(BJ), 2 runs (74 atoms): 1,873 to 2,377 s each on 16 vCPUs (AMD EPYC, Intel Xeon).", "starts for a second search with the learned potential PET-MAD and D3(BJ), 2 runs (74 atoms): 129 to 198 s each on 8 vCPUs (AMD EPYC).", "searches for saddles and their ends with a learned potential, and not DFT, 2 runs (74 atoms): 40 to 119 s each on one shared H100.", "single points on a second search's paths with the learned potential PET-MAD and D3(BJ), 2 runs (74 atoms): 24 to 50 s each on 4 vCPUs (AMD EPYC).", "r²SCAN+rVV10 relaxation, with the learned potential PET-MAD choosing the steps, 11 runs (72 to 74 atoms): 45 to 1,547 s each on 16 vCPUs (AMD EPYC, AMD EPYC 9755, Intel Xeon, Intel Xeon 6975P-C).", "r²SCAN+rVV10 single point, with a search for lower electronic states, 18 runs (72 to 74 atoms): 55 to 1,711 s each on 16 vCPUs (AMD EPYC, Intel Xeon).", "r²SCAN+rVV10 relaxation of a molecule in the DFT code, with the learned potential PET-MAD choosing the steps (2 atoms): 9 s on 8 vCPUs (AMD EPYC).", "r²SCAN+rVV10 single point of a molecule in the DFT code, with a search for lower electronic states (2 atoms): 12 s on 8 vCPUs (AMD EPYC).", "r²SCAN+rVV10 search for saddles and their ends in the DFT code, with the learned potential PET-MAD choosing the steps, 3 runs (74 atoms): 1,057 to 33,095 s each on 16 vCPUs (AMD EPYC, AMD EPYC 9755, Intel Xeon).", "search for the lowest product with the learned potential PET-MAD and D3(BJ) (74 atoms): 282 s on 16 vCPUs (AMD EPYC).", "rev-vdW-DF2 single point of a molecule in the DFT code, with a search for lower electronic states (2 atoms): 9 s on 8 vCPUs (AMD EPYC).", "RPBE single point of a molecule in the DFT code, with a search for lower electronic states (2 atoms): 5 s on 8 vCPUs (AMD EPYC).", "HSE06-D3(BJ) single point of a molecule in the DFT code, with a search for lower electronic states (2 atoms): 8 s on 8 vCPUs (AMD EPYC).", "ωB97M-V single point of a molecule in the DFT code, with a search for lower electronic states (2 atoms): 19 s on 8 vCPUs (AMD EPYC).", "rev-vdW-DF2 single point, with a search for lower electronic states, 5 runs (72 to 74 atoms): 45 to 104 s each on 16 vCPUs (AMD EPYC, AMD EPYC 9755, Intel Xeon).", "RPBE single point, with a search for lower electronic states, 5 runs (72 to 74 atoms): 41 to 230 s each on 16 vCPUs (AMD EPYC, Intel Xeon).", "HSE06-D3(BJ) single point, with a search for lower electronic states, 2 runs (72 atoms): 16 to 24 s each on one H200.", "ωB97M-V single point, with a search for lower electronic states, 3 runs (72 to 74 atoms): 2,111 to 2,849 s each on 16 vCPUs (AMD EPYC 9755, Intel Xeon).", "HSE06-D3(BJ) single point, with a search for lower electronic states, 2 runs (74 atoms): 372 to 510 s each on 16 vCPUs (Intel Xeon, Intel Xeon 6975P-C).", "r²SCAN+rVV10 force constants by finite differences in the DFT code, 7 runs (72 to 74 atoms): 270 to 1,027 s each on 16 vCPUs (AMD EPYC, Intel Xeon).", "r²SCAN+rVV10 force constants by finite differences in the DFT code (2 atoms): 21 s on 8 vCPUs (AMD EPYC).", "rev-vdW-DF2 single points on 3 structures in the DFT code, with a search for lower electronic states (74 atoms): 694 s on 16 vCPUs (Intel Xeon).", "RPBE single points on 3 structures in the DFT code, with a search for lower electronic states (74 atoms): 555 s on 16 vCPUs (Intel Xeon).", "HSE06-D3(BJ) single points on 3 structures in the DFT code, with a search for lower electronic states (74 atoms): 59 s on one H100.", "single points of a molecule or a capped cluster in HSE06-D3(BJ), ωB97M-V, r²SCAN+rVV10, in a triple-zeta basis, in the DFT code, 3 runs (2 to 25 atoms): 4 to 70 s each on 8 vCPUs (AMD EPYC, Intel Xeon).", "CCSD(T) of a molecule or a capped cluster in a triple-zeta basis, with MP2 in a quadruple-zeta one, in the DFT code (23 atoms): 245 s on 16 vCPUs (Intel Xeon).", "CCSD(T) of a molecule or a capped cluster in a triple-zeta basis, with MP2 in a quadruple-zeta one, in the DFT code (2 atoms): 5 s on 8 vCPUs (AMD EPYC).", "CCSD(T) of a molecule or a capped cluster in a triple-zeta basis, with MP2 in a quadruple-zeta one, in the DFT code (25 atoms): 123 s on 32 vCPUs (AMD EPYC).", "search for open lines to the bond with the learned potential PET-MAD and D3(BJ) (74 atoms): 350 s on 16 vCPUs (AMD EPYC).", "r²SCAN+rVV10 search for a direct attack in the DFT code, with the learned potential PET-MAD choosing the steps (74 atoms): 472 s on 16 vCPUs (Intel Xeon).", "search for an intact product with the learned potential PET-MAD and D3(BJ) (74 atoms): 264 s on 16 vCPUs (AMD EPYC).", "HSE06-D3(BJ) single point, with a search for lower electronic states (74 atoms): 15 s on one H100.", "ωB97M-V single point, with a search for lower electronic states (74 atoms): 44 s on one H100."]}